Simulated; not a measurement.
{"film": "amorphous Ga–Zn oxide (Ga:Zn = 1:1)", "defect": "one added H", "method": "Plane-wave PAW DFT in VASP 6.6.1, with the potentials In_d, Ga_d_GW, Zn, O and H, at 450 eV, in a periodic amorphous cell of about 72 metal atoms, made self-consistent at the one k-point (¼, ¼, ¼). Each run begins with a rough one in PBEsol, which in a charged cell gives a BRMIX warning, as it starts from neutral atoms. Every run is a single point at a structure that r²SCAN relaxed in our DFT code, in a cell that a learned potential had quenched. A defect's structure is a minimum from a search about one site. It needn't be the lowest there, nor its charge the stable one. The cell has one defect for about 100 O, and a uniform background cancels any charge. Its O are matched to the perfect film's by the least movement, which also names any vacant site, and a distance from the defect is from the nearest of that site and its H. r²SCAN and LAK are meta-GGAs, and HSE06 is a screened hybrid. A quadrupole coupling, as NMR sees it, is C_Q = eQV_zz/h, where V_zz is the largest principal value in size of the electric field gradient at the nucleus, with the atoms at rest and no spin. η is that tensor's asymmetry, from 0 to 1, and near 1 the sign of C_Q means little. Q is 2.85783 for ²H, −25.58 for ¹⁷O, 772 for ¹¹⁵In, 107 for ⁷¹Ga and 122 for ⁶⁷Zn, in mb (Pyykkö, Mol. Phys. 116, 1328, 2018), the last good to 8%. The cores are frozen, so their polarisation is left out. The atoms described are any H, any hydroxyl's O, the nearest metal to any H on metal and, where electrons are trapped, the nearby metal or pair of metals whose spheres gain most s electrons in r²SCAN. Beside an H, those must also match the metals that hold the electrons in our DFT code. If that leaves no O or no metal, the most changed one is added, which is that within 4 Å whose 1s level the defect moves most, up or down. In, Ga and Zn count as bonded to O within 2.65, 2.35 and 2.5 Å, and to H within 2.45, 2.2 and 2.25, and H to O within 1.3.", "film's_making": "The film is modelled by 8 cubic, periodic and stoichiometric cells of 162 atoms, with no surface and no hydrogen of their own. A learned potential cooled each from a melt, at 10 K/ps from 1,900 to 700 K, at no pressure. r²SCAN relaxed the cells to zero pressure, though a cube keeps a shear stress of about 1 GPa, and aged them: it put a vacancy (neutral, and +2) or a proton at each O, or a hydride beside each metal atom, relaxed, undid that and relaxed again, and kept any form that was over 0.04 eV lower with no O–O or metal–metal bond. A wider search can still find lower ones. A sputtered or ALD film isn't made so, and its structure may differ.", "known_errors": "Against PySCF's r²SCAN with all electrons in 11 small molecules, the gradients at In, Ga and Zn were on average 10 to 12% too small with the usual potentials, and 2 to 4% with semicore ones, which free the next s and p shells. With either they were about 4% too small at O, and 3% too large at H. In four cells of amorphous InGaZnO₄, semicore potentials raised In's by 10%, Ga's by 9% and Zn's by 4%. No value here is corrected for that. In five defects' cells with the usual potentials, a cutoff of 600 eV or four k-points moved an element's in r²SCAN by under 1% on average. No larger cell was tried, and no second code has repeated a film.", "lab_check": "Against seven measured couplings of Zn, Ga and O in crystalline oxides and hydroxides, r²SCAN's median miss was 20%, which misses our bar of 15%, LAK's 20% and HSE06's 18%. r²SCAN's were 20 to 26% too small at three Ga, 43% at the one Zn, and up to 17% too large at three O. With semicore potentials, which we tried afterwards, its median miss was 18%. We found none at In or H, or in a film.", "series": "Quadrupole couplings: added H atoms in amorphous Ga–Zn oxide (Ga:Zn = 1:1)", "cell": {"name": "cell 4, site 106", "atoms_with_no_defect": "Ga36 Zn36 O90", "side_Å": 12.64, "film's_density_g/cm³": 5.17}, "charge": "+1", "hydrogen_is": "a hydroxyl", "atoms_within_4_Å_of_the_defect_or_described_below,_by_their_numbers_in_this_cell,_xyz_in_Å": "H 162: 0.00 0.00 0.00; O 123: -0.09 -0.04 0.98; O 95: 0.33 0.36 -1.83; Zn 69: 0.97 -1.58 -1.64; Ga 0: -1.74 -1.05 1.43; Zn 50: -0.91 2.06 1.10; Zn 38: 1.66 -0.68 1.88; O 73: 2.30 -1.43 -0.08; O 156: -2.22 1.55 -0.26; Ga 6: 1.40 1.87 -1.58; O 104: 0.89 2.76 0.07; O 121: -0.87 -2.73 1.18; O 97: -1.94 0.71 2.54; O 126: -3.05 -1.26 0.23; Ga 23: -1.09 0.32 -3.17; O 93: -1.76 -1.39 -2.81; O 150: 0.06 -3.27 -1.67; Zn 58: -3.69 0.27 -0.68; Zn 57: 3.49 -0.54 -1.44; O 106: 2.39 0.77 2.89; O 91: 3.18 1.41 -1.70; O 129: 0.23 -1.22 3.71", "about_this_form": ["The film doesn't go back once this defect is undone, so its changes include a lasting rearrangement."], "nuclei": [{"nucleus": "²H of atom 162", "is": "a hydroxyl's H", "neighbours_(and_how_many_O_each_metal_has)": "nearest O at 0.983 and 1.90 Å; its O has Ga at 1.98 Å (5 O), Zn at 2.08 Å (5 O), Zn at 2.25 Å (5 O)", "C_Q_MHz": {"r²SCAN": 0.241, "LAK": 0.24, "HSE06": 0.242}, "η": {"r²SCAN": 0.03, "LAK": 0.03, "HSE06": 0.03}}, {"nucleus": "¹⁷O of atom 123", "is": "a hydroxyl's O", "neighbours_(and_how_many_O_each_metal_has)": "Ga at 1.98 Å (5 O), Zn at 2.08 Å (5 O), Zn at 2.25 Å (5 O); H at 0.983 Å", "from_the_defect_Å": 0.98, "in_the_perfect_film": "Ga at 1.88 Å (5 O), Zn at 1.91 Å (4 O), Zn at 1.98 Å (5 O), Zn at 2.34 Å (5 O)", "moved_from_there_Å": 0.64, "in_the_perfect_film_in_r²SCAN": {"C_Q_MHz": 2.54, "η": 0.73}, "C_Q_MHz": {"r²SCAN": -5.11, "LAK": -5.34, "HSE06": -5.19}, "η": {"r²SCAN": 0.66, "LAK": 0.63, "HSE06": 0.66}}, {"nucleus": "⁷¹Ga of atom 0", "is": "the most changed metal within 4 Å", "neighbours": "O at 1.80, 1.91, 1.98, 2.03 and 2.09 Å; nearest metal Ga at 2.99 Å", "from_the_defect_Å": 2.48, "in_the_perfect_film": "O at 1.81, 1.88, 1.95, 2.01 and 2.07 Å; nearest metal Zn at 2.95 Å", "moved_from_there_Å": 0.22, "in_the_perfect_film_in_r²SCAN": {"C_Q_MHz": -17.2, "η": 0.04}, "C_Q_MHz": {"r²SCAN": -12.5, "LAK": -12.5, "HSE06": -13.3}, "η": {"r²SCAN": 0.84, "LAK": 0.85, "HSE06": 0.82}}], "other_atoms_within_4_Å": {"columns": "the atom (and its neighbours), its distance from the defect in Å, C_Q in MHz in the perfect film in r²SCAN, the same here in r²SCAN, LAK and HSE06, and η here in r²SCAN", "rows": ["O 95 (Ga2Zn, was Ga2Zn2) 1.90 4.09 5.17 4.92 5.32 0.66", "Zn 69 (4 O, was 5 O) 2.48 14.6 -18.1 -18.4 -18.7 0.18", "Zn 50 (5 O, was 4 O) 2.50 35.3 -14.9 -15.3 -15.6 0.41", "Zn 38 (5 O) 2.60 -19.0 19.3 19.7 19.5 0.92", "O 73 (GaZn3) 2.71 -3.30 -2.44 -2.31 -2.57 0.81", "O 156 (GaZn2) 2.72 5.46 5.43 5.11 5.57 0.25", "Ga 6 (4 O) 2.82 15.1 18.2 18.2 19.0 0.29", "O 104 (Ga2Zn2, was Ga2Zn) 2.90 4.70 -2.63 -2.48 -2.75 0.62", "O 121 (Ga2Zn) 3.10 -4.47 -4.49 -4.29 -4.62 1.00", "O 97 (Ga3Zn, was Ga3) 3.27 5.09 -3.33 -3.18 -3.44 0.91", "O 126 (GaZn2) 3.31 5.00 5.15 4.83 5.31 0.62", "Ga 23 (5 O) 3.37 9.7 10.8 10.9 11.2 0.67", "O 93 (Ga2Zn) 3.60 -5.78 -5.63 -5.34 -5.87 0.33", "O 150 (Ga2Zn) 3.67 5.69 5.76 5.39 5.93 0.60", "Zn 58 (4 O) 3.76 -18.1 -17.8 -18.0 -18.3 0.38", "Zn 57 (4 O) 3.81 16.4 16.5 16.7 16.8 0.66", "O 106 (GaZn2) 3.83 4.96 5.07 4.64 5.28 0.78", "O 91 (Ga2Zn) 3.87 3.30 4.05 3.87 4.15 0.54", "O 129 (GaZn3) 3.92 3.71 4.18 3.91 4.31 0.53"]}, "run_times": ["r²SCAN ground state, with core levels and field gradients, in VASP, 2 runs (162 to 163 atoms): 352 to 432 s each on 16 vCPUs (AMD EPYC).", "LAK ground state, with core levels and field gradients, in VASP (163 atoms): 805 s on 16 vCPUs (Intel Xeon).", "HSE06 ground state, with core levels and field gradients, in VASP (163 atoms): 3,874 s on 16 vCPUs (AMD EPYC)."]}